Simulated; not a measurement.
{"formula": "Sr2ZnWO6", "space_group": "I4/m", "property": "electronic permittivity and Born charges", "method": {"name": "HSE06 perturbation theory, with the ions held, on the structure from r²SCAN", "program": "dft", "known_error": "In our tests of HSE06 on 19 crystals without moments, the electronic permittivity was typically 2% from the measured one, and at worst 35% too low."}, "notes": ["The indices and the reflectance, at normal incidence, hold well below the gap and above the vibrations, and the polarisability is by Clausius and Mossotti's relation. A single permittivity is a mean over directions, and the single index and the reflectance follow from the mean electronic permittivity. The principal indices are listed lowest first, and the birefringence is their spread.", "Tensors have x along a and y in the plane of a and b, and a Born tensor is that of the atom at its site's listed position, with a row for each direction of the field. An element's sites are numbered in the structure's order.", "The structure's stability wasn't tested in HSE06.", "The values leave out spin–orbit coupling.", "The remaining notes are on the crystal's structure and ground state.", "In a wide-gap oxide of Ti, V, Nb, Ta, Mo or W, the gap in r²SCAN is typically 0 to 15% below the measured edge of absorption, by our tests."], "values": {"electronic_permittivity": 4.15, "refractive_index": 2.04, "principal_refractive_indices": [2.034, 2.034, 2.042], "birefringence": 0.009, "reflectance_below_the_gap": 0.117, "electronic_polarisability_Å3_per_formula_unit": 15.3, "electronic_permittivity_tensor": [[4.14, 0, 0], [0, 4.14, 0], [0, 0, 4.17]], "born_charges_e": [{"site": "Sr", "mean": 2.55, "tensor": [[2.5, -0.07, 0], [0.07, 2.5, 0], [0, 0, 2.67]]}, {"site": "Zn", "mean": 3.09, "tensor": [[3.08, 0.26, 0], [-0.26, 3.08, 0], [0, 0, 3.1]]}, {"site": "W", "mean": 7.21, "tensor": [[7.23, -0.04, 0], [0.04, 7.23, 0], [0, 0, 7.16]]}, {"site": "O1", "mean": -2.56, "tensor": [[-1.77, -0.05, 0], [0.05, -1.77, 0], [0, 0, -4.14]]}, {"site": "O2", "mean": -2.57, "tensor": [[-3.36, -1.13, 0], [-1.15, -2.53, 0], [0, 0, -1.83]]}]}, "structure": {"cell": {"a": 5.575, "c": 8.031}, "sites": [["Sr", "4d", 0, 0.5, 0.25], ["Zn", "2a", 0, 0, 0], ["W", "2b", 0, 0, 0.5], ["O", "4e", 0, 0, 0.2608], ["O", "8h", 0.2187, 0.3024, 0]], "relaxed_in": "r²SCAN", "starting_structure": "a calculated one from the Materials Project"}, "ground_state": {"method": "r²SCAN", "program": "dft", "energy_above_hull_meV_per_atom": 0, "magnetic_order": "none"}, "run_times": {"this_property": ["HSE06 single point (10 atoms, 3×3×3 k-mesh): 11 s on 16 vCPUs (Intel Xeon).", "HSE06 DFPT permittivity and Born charges with their ground state (10 atoms, 3×3×3 k-mesh, 4×4×4 k-mesh for the field's response in a reduced basis, 3×3×3 k-mesh for the exact exchange in that response): 4.5 min on 16 vCPUs (AMD EPYC).", "Together these used 75 vCPU-minutes."]}}